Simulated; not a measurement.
{"series": "B in place of Si at the grain boundaries of MoSi2 (C11b)", "what_changes": "the boundary", "about": "These values are gathered from the members' own records, and the series may have further members that aren't given here. A pair of members is compared in the methods that have both. The methods disagree on it if two put it in opposite orders, each by more than any stated margin, and it's otherwise too close to tell if one is within that margin. Signs are counted likewise. A percentage is null where the mean size is within the margin. Agreement between methods doesn't show that they're right.", "quantities": [{"quantity": "segregation energy, in eV: the guest's lowest form at the boundary less its lowest in the bulk, so negative where it's bound", "methods_and_checks": [{"for": ["(103)[010] symmetric tilt boundary", "(211) twin boundary", "(114)[1-10] symmetric tilt boundary"], "about": "r²SCAN relaxations, from a learned potential's search, with the other methods as single points on those structures, scaled to their own lattices. They're at 0 K, with one guest in a small periodic cell. A guest is kept to its named sort of site, in the bulk too, though it may prefer another. In our tests on 6 cases in conducting compounds, twice the area moved the lowest segregation energy by 0.03 eV on average (3% of the mean size, and at most 0.05 eV), and the change in the work of separation by 0.02 eV on average (2% of the mean size, and at most 0.03 eV). Harder searches on other potentials found a form over 0.05 eV lower, in the bulk or at the boundary, in 1 of 20 random cases, and on the faces in 1 of 20. The wider cells were of NiAl, RuAl and TiN, the searches were in those, ZrN and TaN, and neither had a silicide or an antisite. The perfect crystal's energy, from which a segregation energy counts, is corrected to a cell of 432 sites, by a method's own change there, or else by that of r²SCAN (or RPBE, for RPBE+D4). In MoSi2 and WSi2 a defect's energy can converge slowly with the cell's size. So a weak binding's sign may differ at a lower coverage. Too few measurements could be compared to pass or fail our segregation energies in conducting compounds. Against the only one, a loosely measured free energy in NiAl, r²SCAN bound the guest too strongly, by 438% of the measured size."}, {"for": ["(112)[1-10] symmetric tilt boundary"], "about": "r²SCAN relaxations, from a learned potential's search, with the other methods as single points on those structures, scaled to their own lattices. They're at 0 K, with one guest in a small periodic cell. A guest is kept to its named sort of site, in the bulk too, though it may prefer another. In our tests on 6 cases in conducting compounds, twice the area moved the lowest segregation energy by 0.03 eV on average (3% of the mean size, and at most 0.05 eV), and the change in the work of separation by 0.02 eV on average (2% of the mean size, and at most 0.03 eV). Harder searches on other potentials found a form over 0.05 eV lower, in the bulk or at the boundary, in 1 of 20 random cases, and on the faces in 1 of 20. The wider cells were of NiAl, RuAl and TiN, the searches were in those, ZrN and TaN, and neither had a silicide or an antisite. In MoSi2 and WSi2 a defect's energy can converge slowly with the cell's size. So a weak binding's sign may differ at a lower coverage. For Si sites at this twin the two cells' errors mostly cancel, so the perfect crystal's usual cell is kept. Too few measurements could be compared to pass or fail our segregation energies in conducting compounds. Against the only one, a loosely measured free energy in NiAl, r²SCAN bound the guest too strongly, by 438% of the measured size."}], "members": [{"member": "(103)[010] symmetric tilt boundary", "r²SCAN": -0.38, "PBEsol": -0.35, "RPBE": -0.33}, {"member": "(211) twin boundary", "r²SCAN": -1.04, "PBEsol": -1.03, "RPBE": -0.97}, {"member": "(112)[1-10] symmetric tilt boundary", "r²SCAN": -1.34, "PBEsol": -1.31, "RPBE": -1.26}, {"member": "(114)[1-10] symmetric tilt boundary", "r²SCAN": -1.49, "PBEsol": -1.35, "RPBE": -1.35}], "agreement": {"margin": 0.05, "all methods": {"on_each_member's_sign": {"agree": 4, "disagree": 0}, "on_each_pair's_order": {"agree": 5, "disagree": 0, "too_close_to_tell": 1}}, "PBEsol against r²SCAN": {"on_each_member's_sign": {"agree": 4, "disagree": 0}, "on_each_pair's_order": {"agree": 5, "disagree": 0, "too_close_to_tell": 1}, "mean_difference": 0.0525, "mean_absolute_difference_as_percent_of_the_mean_size": 4.9, "mean_absolute_difference_in_changes_between_members_as_percent_of_their_mean_size": 10.7}, "RPBE against r²SCAN": {"on_each_member's_sign": {"agree": 4, "disagree": 0}, "on_each_pair's_order": {"agree": 6, "disagree": 0}, "mean_difference": 0.085, "mean_absolute_difference_as_percent_of_the_mean_size": 8.0, "mean_absolute_difference_in_changes_between_members_as_percent_of_their_mean_size": 7.7}}}, {"quantity": "change in the ideal work of separation, in eV for each guest, when the boundary is parted into two free faces, with the guest in its lowest form on or just under either face", "methods_and_checks": ["r²SCAN relaxations, from a learned potential's search, with the other methods as single points on those structures, scaled to their own lattices. They're at 0 K, with one guest in a small periodic cell. A guest is kept to its named sort of site, in the bulk too, though it may prefer another. In our tests on 6 cases in conducting compounds, twice the area moved the lowest segregation energy by 0.03 eV on average (3% of the mean size, and at most 0.05 eV), and the change in the work of separation by 0.02 eV on average (2% of the mean size, and at most 0.03 eV). Harder searches on other potentials found a form over 0.05 eV lower, in the bulk or at the boundary, in 1 of 20 random cases, and on the faces in 1 of 20. The wider cells were of NiAl, RuAl and TiN, the searches were in those, ZrN and TaN, and neither had a silicide or an antisite. Too few measurements could be compared to pass or fail our changes to cohesion in conducting compounds. r²SCAN had the right sign for 0 of 2 guests that mechanical tests find to strengthen NiAl's boundaries, or for 2 of 2 with the guest left where the cut finds it. No other compound was checked."], "members": [{"member": "(103)[010] symmetric tilt boundary", "r²SCAN": -0.18, "PBEsol": -0.03, "RPBE": -0.13}, {"member": "(211) twin boundary", "r²SCAN": 0.41, "PBEsol": 0.56, "RPBE": 0.48}, {"member": "(112)[1-10] symmetric tilt boundary", "r²SCAN": 0.22, "PBEsol": 0.32, "RPBE": 0.28}, {"member": "(114)[1-10] symmetric tilt boundary", "note": "In r²SCAN, on the faces, the cell without the guest is magnetic, which may be an artefact. So its faces are metastable, and the value of a guest that disturbs them is unsure by up to about 0.4 eV.", "r²SCAN": 0.26, "PBEsol": 0.4, "RPBE": 0.33}], "agreement": {"margin": 0.05, "all methods": {"on_each_member's_sign": {"agree": 3, "disagree": 0, "too_close_to_tell": 1}, "on_each_pair's_order": {"agree": 5, "disagree": 0, "too_close_to_tell": 1}}, "PBEsol against r²SCAN": {"on_each_member's_sign": {"agree": 3, "disagree": 0, "too_close_to_tell": 1}, "on_each_pair's_order": {"agree": 5, "disagree": 0, "too_close_to_tell": 1}, "mean_difference": 0.135, "mean_absolute_difference_as_percent_of_the_mean_size": 50.5, "mean_absolute_difference_in_changes_between_members_as_percent_of_their_mean_size": 8.8}, "RPBE against r²SCAN": {"on_each_member's_sign": {"agree": 4, "disagree": 0}, "on_each_pair's_order": {"agree": 5, "disagree": 0, "too_close_to_tell": 1}, "mean_difference": 0.0625, "mean_absolute_difference_as_percent_of_the_mean_size": 23.4, "mean_absolute_difference_in_changes_between_members_as_percent_of_their_mean_size": 3.9}}}]}